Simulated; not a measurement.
{"formula": "LaAlO3", "space_group": "R-3c", "property": "relaxed structure and formation energy", "method": {"name": "r²SCAN", "program": "dft", "known_error": "On oxides and halides in our tests, it missed measured formation enthalpies by 0.07 eV per atom and volumes by 1% on average. Its competing phases and elements may have used one too. Put on one zero, their energies agreed within 0.13 meV per atom in nine of ten, but about one magnetic run in fifty ended in another state."}, "notes": ["A learned potential took the relaxation's first steps, and DFT finished it. No distortion of lower symmetry was looked for, except any that an order of spins or orbitals brings, so the crystal may be unstable against one.", "The hull is built from a list of measured and predicted phases of these elements, in the same method. Most of those were relaxed by a learned potential and then loosely by DFT, which in a few left the potential's cell as it was.", "The formation energy is relative to double hcp La, fcc Al and O₂ molecules.", "The gap in r²SCAN is typically 20 to 30% too narrow, by our tests."], "structure": {"cell": {"a": 5.368, "c": 13.11}, "sites": [["La", "6a", 0, 0, 0.25], ["Al", "6b", 0, 0, 0], ["O", "18e", 0.4704, 0, 0.25]], "relaxed_in": "r²SCAN", "before_relaxation": {"source": "a measured one from the Crystallography Open Database", "space_group": "R-3c", "cell": {"a": 5.36, "c": 13.086}, "sites": [["La", "6a", 0, 0, 0.25], ["Al", "6b", 0, 0, 0], ["O", "18e", 0.4719, 0, 0.25]]}}, "values": {"formation_energy_eV_per_atom": -3.617, "energy_above_hull_meV_per_atom": 0, "cohesive_energy_eV_per_atom": 6.83, "band_gap_eV": 4.38, "gap_is_direct": false, "least_direct_gap_eV": 4.44, "density_g_per_cm3": 6.51, "volume_Å3_per_atom": 10.91, "magnetic_order": "none", "dimensions_of_bonding": 3, "is_polar": false, "nearest_neighbours_Å": {"Al–O": 1.9, "La–O": 2.53}, "neighbours": {"La": "12 O (3 at 2.53, 6 at 2.68 and 3 at 2.84 Å) [LaO₁₂ cuboctahedron]", "Al": "6 O at 1.90 Å [AlO₆ octahedron]", "O": "2 Al at 1.90 Å (170° apart) and 4 La (1 at 2.53, 2 at 2.68 and 1 at 2.84 Å)"}, "shortest_distances_of_other_pairs_Å": {"La–Al": 3.28, "La–La": 3.79, "Al–Al": 3.79}, "lowest_mixture_of_other_formulas": [{"formula": "La4Al2O9", "space_group": "P2_1/c", "share_of_atoms": 0.75, "formation_energy_eV_per_atom": -3.627, "structure_is_from": "the Materials Project"}, {"formula": "Al2O3", "space_group": "R-3c", "share_of_atoms": 0.25, "formation_energy_eV_per_atom": -3.308, "structure_is_from": "the Materials Project"}], "energy_above_that_mixture_meV_per_atom": -69}, "measured": ["Measured at an unlisted temperature: a = 5.360 Å and c = 13.086 Å (Journal of Physics: Condensed Matter 12, 349, 2000; COD 1521190). The relaxed volume is 0.5% larger. In the measured cell, the relaxed fractional coordinates put every atom within 0.01 Å of its measured place.", "The measured band gap is 5.6 eV, an indirect gap, at room temperature, from Tauc plots, on a single crystal, taken here to be of the form with space group R-3c (Nepomniashchaia et al., Optical Materials Express, 2022).", "The measured bulk modulus is 190 GPa (quoted by Tsujimoto et al., Scientific Reports, 2016).", "The measured pressure of the first change of structure is 14.8 GPa, to the cubic perovskite, by x-ray diffraction, on a single crystal (Guennou et al., arXiv:1105.1276, 2011).", "The measured thermal conductivity of the lattice is 11.5 W/(m K), near room temperature, by the heated-bar method, on a single crystal (Stanimirovic et al., Journal of Materials Research, 2001).", "The measured static permittivity is 24, at room temperature, from the impedance's dependence on length, on a single crystal (Cohn et al., arXiv:cond-mat/0411085, 2004).", "The measured refractive index is 2, for light of 1,240 nm, by spectroscopic ellipsometry, on a single crystal (Nepomniashchaia et al., Optical Materials Express, 2022).", "The measured quadrupole coupling of its La atoms is 7.1 ± 0.4 MHz, for ¹³⁹La, by nuclear magnetic resonance, on a powder (Spencer Noakes, thesis, 2013).", "The measured isotropic chemical shift of its O atoms is 170.2 ppm, relative to liquid water (quoted by Fernandes et al., RSC Advances, 2018).", "A measured gap includes the effects of vibrations and of spin–orbit coupling, which usually narrow it, and an optical one is lower again by the exciton's binding. Where the gap is indirect, a value that isn't said to be direct or indirect may be the lowest direct gap.", "Measured: band gap 5.6 eV (single crystal, optical measurement).", "Measured: band gap 5.5 eV (rhombohedral perovskite, single crystal, 300 K, VUV optical absorption).", "Measured: band gap 5.6 eV (perovskite).", "Measured: density 6.51 g/cm³ (pseudocubic perovskite, single crystal, 298 K).", "Measured: density 6.532 g/cm³ (perovskite, from unit-cell volume).", "Measured: formation enthalpy -3588 kJ/mol for La2Al2O6 (298 K).", "Measured: formation enthalpy -1801.6 kJ/mol (perovskite, 298 K).", "Measured: formation enthalpy -3.7185 eV/atom (298 K).", "Measured: volume 11.05 Å³/atom (diffraction).", "Measured: volume 10.85 Å³/atom (diffraction)."], "notes_on_the_results": {"notes": ["Through its 12 O, La shares faces with 6 La and 8 Al, and corners with 12 La. Through its 6 O, Al shares faces with 8 La, and corners with 6 Al (Al–O–Al 170°).", "Another structure of this formula, one from the Materials Project in space group Imma, is level with the crystal, and has nearly the same volume.", "The relaxed crystal is itself among the listed phases, one from the Materials Project, and the Materials Project or the COD lists a sample in its space group.", "No moments survive from a start with parallel spins.", "The band gap is indirect, from the zone-boundary point k = (0, 0.5, 1) to Γ. The least direct gap lies at Γ. Here k is in the reciprocal axes of the conventional cell."]}, "run_times": {"relaxation_and_ground_state": ["r²SCAN single point, 2 runs (10 atoms): 6 s (7×7×7 k-mesh) and 11 s (108 k-points, spin-polarised) on 4 vCPUs (Intel Xeon).", "r²SCAN relaxation (10 atoms, 108 k-points, 6 steps): 8 s on 4 vCPUs (Intel Xeon).", "r²SCAN single point with band energies, 2 runs (10 atoms, 108 k-points): 8 s (bands at 8 k-points) and 14 s (bands at 66 k-points) on 4 vCPUs (Intel Xeon).", "Together these used 3.1 vCPU-minutes."]}}